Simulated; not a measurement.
{"material": "amorphous Zr₅₅Si₃₇La₈ oxynitride with 21% N", "nominal_atomic_percent": {"La": 2.88, "N": 13.43, "O": 50.52, "Si": 13.34, "Zr": 19.83}, "how_its_cells_were_made": "The learned potential PET-MAD-S 1.6 cooled 6 melts of about 98 atoms (starting temperature 3700 to 4100 K) at 82 to 90 K/ps, with its pressure corrected to DFT's, to 45% of their starting temperature, and then to 300 K in a few ps. VASP, in r²SCAN+rVV10 without spin, then relaxed each glass's atoms and volume at 0 K. Springs kept the hot anions from pairing. So fast a quench leaves more disorder than a real glass has, and the composition may really crystallise or unmix.", "cell": "Number 3 of 6. One cell's values scatter about the glass's.", "atoms_in_the_cell": {"La": 3, "N": 13, "O": 51, "Si": 13, "Zr": 20}, "structure": {"method": "A learned potential's quench, last relaxed in r²SCAN+rVV10 by our DFT code.", "cubic_cell_side_angstrom": 10.953, "positions_angstrom": {"La": [[2.59, 10.79, 2.34], [2.6, 3.25, 0.48], [7.27, 4.08, 7.73]], "N": [[5.38, 7.1, 0.1], [2.65, 5.99, 0.64], [9.81, 2.93, 7.89], [2.42, 10.16, 9.57], [4.8, 6.17, 2.57], [9.61, 9.3, 10.4], [8.69, 7.23, 0.83], [0.32, 7.17, 1.81], [1.42, 9.06, 7.09], [10.27, 10.55, 6.08], [5.56, 10.07, 9.27], [6.17, 9.54, 5.44], [8.99, 1.08, 9.91]], "O": [[1.7, 9.26, 4.17], [7.52, 3.73, 10.15], [10.79, 10.7, 8.5], [9.85, 8.88, 3.54], [4.34, 1.14, 7.71], [0.59, 7.25, 9.47], [2.27, 6.37, 3.44], [9.31, 1.86, 3.58], [2.96, 2.44, 9.23], [0.75, 4.58, 2.09], [5.17, 10.9, 3.23], [7.44, 5.22, 1.88], [7.74, 10.9, 3.59], [3.21, 7.86, 8.87], [7.86, 10.16, 7.65], [5.07, 4.02, 0.66], [0.4, 4.94, 7.51], [9.86, 8.25, 7.69], [3.25, 0.73, 4.62], [3.16, 3.38, 6.63], [0.64, 0.77, 4.06], [6.84, 2.61, 1.58], [2.92, 6.03, 6.87], [5.78, 1.84, 10.15], [7.4, 10.65, 0.92], [9.56, 3.15, 1.35], [5.7, 7.65, 7.17], [5.22, 4.81, 7.36], [0.98, 9.67, 0.81], [3.36, 8.37, 1.29], [10.03, 0.05, 1.71], [6.58, 8.61, 2.89], [5.75, 1.37, 5.39], [4.18, 5.04, 4.86], [0.24, 3.35, 5.28], [0.5, 2.12, 10.53], [9.55, 5.54, 3.62], [8.29, 6.27, 8.12], [7.34, 1.7, 7.39], [7.44, 8.18, 9.3], [0.27, 6.9, 5.71], [3.53, 1.04, 0.68], [9.06, 4.58, 6.04], [1.82, 1.21, 7.08], [1.66, 2.11, 2.26], [7.07, 4.61, 4.4], [3.92, 9.52, 6.89], [4.68, 2.62, 3.32], [8.04, 6.92, 5.36], [4.14, 7.7, 4.87], [9.92, 5.2, 10.45]], "Si": [[10.47, 3.91, 6.64], [2.74, 9.3, 8.14], [4.94, 8.53, 6.0], [4.05, 6.84, 1.12], [8.43, 5.44, 4.78], [10.78, 9.55, 7.36], [6.28, 3.09, 0.07], [4.73, 1.26, 4.18], [6.42, 9.94, 3.77], [3.9, 4.81, 6.49], [3.02, 2.13, 7.64], [3.87, 6.36, 3.98], [1.53, 6.0, 1.91]], "Zr": [[7.86, 7.97, 7.05], [1.66, 10.86, 5.59], [8.36, 1.27, 1.78], [6.06, 0.22, 7.02], [1.19, 6.72, 7.46], [9.95, 8.84, 1.4], [0.51, 7.71, 4.01], [9.37, 7.15, 9.68], [0.05, 0.11, 10.45], [7.72, 10.25, 10.0], [5.85, 4.18, 2.8], [9.51, 5.36, 1.54], [1.94, 8.21, 10.7], [4.16, 0.61, 9.83], [6.8, 7.12, 1.59], [9.74, 3.1, 10.11], [0.16, 2.8, 3.31], [5.39, 8.07, 9.25], [9.22, 0.99, 7.72], [9.76, 10.84, 4.13]]}}, "density": {"method": "The volume that VASP's r²SCAN+rVV10 gave after the learned potential's quench.", "known_error": "It was 4% from the measured density (root mean square) in 45 oxide glasses and dense films.", "g_per_cm3": 4.56}, "thermal_conductivity": {"method": "Calculated by the harmonic theory of Allen and Feldman, in r²SCAN+rVV10 without spin, by our plane-wave PAW DFT code. That relaxed the cell's atoms again at its volume, to 0.003 eV/Å, and found its force constants by perturbation theory, at 500 eV and Γ. They were interpolated to 4×4×4 wavevectors, with the long-ranged forces of the Born charges. A mode's diffusivity sums its couplings to the others by the heat flux, and we gave that sum's delta function a Gaussian's standard deviation of 1.2 meV, which is four spacings of the lower half of the modes. The modes have Bose–Einstein statistics, and the structure is frozen at every temperature. Anharmonicity, the long free paths of sound waves, any electrons' heat and a film's interfaces are left out.", "known_error": "It usually reads low, and it failed its check on films. For about 55 bulk oxide glasses at room temperature, it gave a median 0.8 of the measured value, and 0.65 to 1.1 for eight in ten. About a quarter of those were measured as diffusivities, which we multiplied by our own heat capacities. For 19 oxide and nitride films the median was 0.8 too, but that range was 0.5 to 1.6, and it predicted the changes between one laboratory's films no better than assuming none. In–Zn and In–Ga–Zn oxides read 0.45 to 0.75, and no oxide of Hf or Zr could be checked. Other temperatures are nearly unchecked, and the cold values can be much lower still, as Si₃N₄'s was at 100 K.", "at_300_k_w_per_m_k": 0.807, "along_x_y_and_z_at_300_k_w_per_m_k": [0.806, 0.806, 0.807], "by_temperature_w_per_m_k": {"100 K": 0.396, "150 K": 0.554, "200 K": 0.666, "250 K": 0.748, "300 K": 0.807, "400 K": 0.883, "500 K": 0.928, "600 K": 0.956}}, "dielectric_response": {"method": "Perturbation theory in r²SCAN+rVV10 by our DFT code, on a shifted 2×2×2 mesh, with the ions' part from the harmonic modes at Γ. One soft mode can dominate that part in a cell.", "known_error": "These weren't themselves checked against measurements. In 356 oxide cells both constants were a median 2% above those of a method in VASP, whose static constant erred by about 25% against measured oxides. That one was 1.6 to 1.8 times too high for five of nine films with much La or Zr, and only 0.4 to 0.6 of the four highest measured constants, those of Nb₂O₅, SrTa₂O₆, LaLuO₃ and a bismuth borate.", "electronic_dielectric_constant": 4.21, "static_dielectric_constant": 16.5, "mean_born_charges_e": {"La": 4.35, "N": -2.77, "O": -2.33, "Si": 3.6, "Zr": 4.75}}, "run_times": ["r²SCAN+rVV10 relaxation, perturbation theory with a field and Allen–Feldman sums in our DFT code (100 atoms): 557 s on 16 vCPUs (AMD EPYC)."]}